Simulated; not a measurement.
{"formula": "ZrRhBi", "space_group": "F-43m", "property": "band gap", "method": {"name": "HSE06, without phonons or spin–orbit coupling, but for the values that name the coupling", "program": "dft"}, "notes": ["The change that spin–orbit coupling makes to the gap is from HSE06 made self-consistent with it."], "structure": {"cell": {"a": 6.406}, "sites": [["Zr", "4a", 0, 0, 0], ["Rh", "4c", 0.25, 0.25, 0.25], ["Bi", "4b", 0.5, 0.5, 0.5]], "relaxed_in": "r²SCAN", "starting_structure": "a calculated one, made by putting other elements into a structure from the Materials Project or the Crystallography Open Database and relaxing it with the learned potential PET-OMat"}, "values": {"band_gap_eV": 1.34, "gap_type": "indirect", "valence_top_at": "Γ", "conduction_bottom_at": "X", "least_direct_gap_eV": 1.73, "least_direct_gap_at": "Γ", "band_gap_with_spin_orbit_eV": 1.26, "least_direct_gap_with_spin_orbit_eV": 1.7}, "ground_state": {"method": "r²SCAN", "program": "dft", "energy_above_hull_meV_per_atom": 0, "band_gap_eV": 1.14, "band_gap_with_spin_orbit_eV": 1.08, "magnetic_order": "none"}, "notes_on_the_results": {"on_the_method": {"known_error": "In our tests on 13 compounds of Ru, Rh or Os without moments, to which it gave under 2.3 eV, HSE06's gap was always wider than the measured one, by 0.35 eV on average."}}, "run_times": {"this_property": ["HSE06 single point with band energies (3 atoms, 6×6×6 k-mesh, bands at 1 k-point): 13 s on 16 vCPUs (AMD EPYC).", "HSE06 single point (3 atoms, 4×4×4 k-mesh): 6 s on 16 vCPUs (AMD EPYC).", "HSE06+SOC single point (3 atoms, 4×4×4 k-mesh): 15 s on 16 vCPUs (AMD EPYC).", "Together these used 9.1 vCPU-minutes."]}}